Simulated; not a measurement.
{"formula": "LuRhPo", "space_group": "F-43m", "property": "Bader charges", "method": {"name": "r²SCAN, with Bader's analysis of the density", "program": "our DFT code", "known_error": "In our tests on over 100 crystals, our DFT code's and VASP's mean charges of an element differed by 0.01 e in the median, and by about 0.3 e at most, in perchlorates, where our DFT code's match a calculation with all the electrons."}, "notes": ["A Bader charge is not an oxidation state: in a salt it's usually smaller, and in an alloy it also counts how the atoms share the space.", "Our own script averages the atoms' charges, and gives any maximum of the density on a bond between two like atoms of a non-metal or metalloid to those atoms.", "Electrons between the atoms, as in an electride, count as an atom's unless the density has a maximum there.", "The values leave out spin–orbit coupling.", "The remaining notes are on the crystal's structure and ground state.", "Nearly all the compounds of Po from which the hull is built are copies of like elements' compounds, so a missing competing phase is likelier than usual."], "values": {"mean_charges_e": {"Lu": 1.62, "Rh": -1.2, "Po": -0.42}, "mean_basin_volumes_Å3": {"Lu": 15.8, "Rh": 23.3, "Po": 31.3}}, "structure": {"cell": {"a": 6.555}, "sites": [["Lu", "4a", 0, 0, 0], ["Rh", "4c", 0.25, 0.25, 0.25], ["Po", "4b", 0.5, 0.5, 0.5]], "relaxed_in": "r²SCAN", "starting_structure": "a calculated one, made by putting other elements into a structure from the Materials Project or the Crystallography Open Database, with its cell estimated from like compounds, by learned potentials and a fit to DFT's volumes"}, "ground_state": {"method": "r²SCAN", "program": "our DFT code", "energy_above_hull_meV_per_atom": 0, "magnetic_order": "none"}, "run_times": {"this_property": ["Our DFT code, r²SCAN single point with Bader charges (3 atoms, 14×14×14 k-mesh): 20 s on 4 vCPUs (Intel Xeon)."]}}